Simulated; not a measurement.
{"formula": "Ti2Ni", "space_group": "Fd-3m", "property": "pair of antisites", "of": {"defect": "Ni and Ti on each other's sites", "charge": 0}, "method": {"name": "r²SCAN supercell, relaxed in a fixed cell", "program": "dft", "known_error": "It wasn't checked against measurement; in our tests larger cells changed it by up to 0.52 eV, and may change it by more where the two atoms aren't neighbours or leave their sites."}, "notes": ["An element's sites are numbered in the order in which the structure lists them."], "caution": "Some of these results are doubtful; see the notes after them.", "values": {"energy_to_exchange_two_nearby_atoms_eV": null}, "structure": {"origin_choice": 2, "cell": {"a": 11.24}, "sites": [["Ti", "16c", 0, 0, 0], ["Ti", "48f", 0.4385, 0.125, 0.125], ["Ni", "32e", 0.2165, 0.2165, 0.2165]], "relaxed_in": "r²SCAN", "starting_structure": "a measured one from the Crystallography Open Database"}, "ground_state": {"method": "r²SCAN", "program": "dft", "energy_above_hull_meV_per_atom": 0, "magnetic_order": "ferromagnetic", "kind_of_order_is_decided_in_this_method": false}, "notes_on_the_results": {"notes": ["Those differ slightly, which adds to the error of any difference between the runs, and can by itself fail a check.", "Its energy isn't settled. It changes the moments of atoms over 5.0 Å away by up to 0.7 μB, so the supercell has left the crystal's magnetic state. In a supercell of 96 atoms that repeats every 11.2 Å, the calculation gave 0.26 eV for the exchange of Ni–Ti1 (2.49 Å). The cell's net moment changed by 2.95 μB. A lone swap's energy in this crystal may be very different, so nothing here counts as a value. A learned potential (PET-OMat) gave DFT its first guess.", "The remaining notes are on the crystal's structure and ground state.", "The magnetic order is undecided, since the lowest states are too close to rank with confidence. DFT often gives a metal weak moments that the real one lacks, so this one's may not be real."]}, "run_times": {"this_property": ["The learned potential PET-OMat, relaxations of a supercell with an antisite pair (96 atoms, 3 defect positions): 40 s on 16 vCPUs (AMD EPYC).", "r²SCAN relaxation in a fixed cell, 3 runs (96 atoms, 3×3×3 k-mesh, spin-polarised): from 3.8 h (7 steps) to 9.8 h (6 steps) on 16 vCPUs (AMD EPYC), summing to 19 h.", "r²SCAN relaxation in a fixed cell, unfinished, 3 runs (96 atoms, 3×3×3 k-mesh, spin-polarised): 5.0 h each on 16 vCPUs (AMD EPYC), summing to 15 h.", "r²SCAN single point, 6 runs (spin-polarised): from 34 s (24 atoms, 500 k-points) to 20 min (96 atoms, 3×3×3 k-mesh) on 16 vCPUs (AMD EPYC), summing to 76 min.", "r²SCAN single point, 2 runs (24 atoms, 108 k-points, spin-polarised): 46 to 58 s each on 4 vCPUs (AMD EPYC).", "r²SCAN single point (96 atoms, 5×5×5 k-mesh, spin-polarised): 90 min on 32 vCPUs (Intel Xeon).", "r²SCAN relaxation in a fixed cell (96 atoms, 3×3×3 k-mesh, spin-polarised, 7 steps): 20 min on 16 vCPUs (AMD EPYC).", "Together these used 613 vCPU-hours.", "Its runs, timed or not, include those on the perfect crystal."]}}